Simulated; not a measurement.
{"formula": "Sc6As3P2Te", "space_group": "C2/m", "property": "Bader charges", "method": {"name": "r²SCAN, with Bader's analysis of the density", "program": "our DFT code", "known_error": "In our tests on over 100 crystals, our DFT code's and VASP's mean charges of an element differed by 0.01 e in the median, and by about 0.3 e at most, in perchlorates, where our DFT code's match a calculation with all the electrons."}, "notes": ["Sites are numbered by element in the order of the structure's list, and are given only where an element's atoms differ by 0.05 e or more.", "A Bader charge is not an oxidation state: in a salt it's usually smaller, and in an alloy it also counts how the atoms share the space.", "Our own script averages the atoms' charges, and gives any maximum of the density on a bond between two like atoms of a non-metal or metalloid to those atoms.", "Electrons between the atoms, as in an electride, count as an atom's unless the density has a maximum there.", "The values leave out spin–orbit coupling."], "values": {"mean_charges_e": {"Sc": 1.67, "As": -1.71, "P": -1.81, "Te": -1.27}, "charges_of_unlike_sites_e": {"Sc1": 1.7, "Sc2": 1.68, "Sc3": 1.64}, "mean_basin_volumes_Å3": {"Sc": 11.1, "As": 30.1, "P": 29.0, "Te": 33.7}}, "structure": {"cell": {"a": 16.886, "b": 3.878, "c": 7.793, "beta": 103.11}, "sites": [["Sc", "4i", 0.1701, 0, 0.0795], ["Sc", "4i", 0.1761, 0, 0.596], ["Sc", "4i", 0.4956, 0, 0.227], ["As", "2a", 0, 0, 0], ["As", "4i", 0.3369, 0, 0.6674], ["P", "4i", 0.3322, 0, 0.1652], ["Te", "2c", 0, 0, 0.5]], "relaxed_in": "r²SCAN", "starting_structure": "a calculated one from the Alexandria database"}, "ground_state": {"method": "r²SCAN", "program": "our DFT code", "energy_above_hull_meV_per_atom": 36, "magnetic_order": "none"}, "run_times": {"this_property": ["Our DFT code, r²SCAN single point with Bader charges (12 atoms, 392 k-points): 25 s on 16 vCPUs (AMD EPYC)."]}}